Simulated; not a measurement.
{"formula": "BaTaV2O8", "space_group": "P1", "property": "orbital make-up of the electronic states", "method": {"name": "r²SCAN+U (U = 1 eV on V), with Löwdin's projections of the states", "program": "our DFT code", "known_error": "In our tests on eleven compounds of Cr to Ni, VASP's U, which acts on other orbitals than our DFT code's, gave the d states 1 to 9 points more of the valence edge, in one made the lowest empty state another band's, and moved the d states' centre up by up to 0.4 eV and the anion's p down by up to 0.6 in the five where those were compared, while another choice of orbitals often changes a share by 10 to 60% of itself."}, "notes": ["Our DFT code projects the states on free atoms' orbitals, made orthogonal by Löwdin's method, and our own script averages over energy, so counts and shares are approximate.", "A shell's centre is the mean energy of the middle 80% of its filled states, over all its element's atoms, and its marks are the means around their 10% and 90% points. Its count includes its share of the bonds, so a formally empty shell has one too.", "What a shell has below the lowest energy that is counted, as in the 2s bands of N, O and F, is left out, so its count can be short.", "Energies are from the valence-band top, and states are counted down to −12 eV, or −17 for Ba 5p. A shell may have gaps between its marks, so its centre is a mean and needn't be a level. Weight in a distant band can pull a mark far out, and the centre too.", "The U lowers the filled states of the shell that it acts on and raises the empty ones, so these figures depend on its size.", "The shares of the highest filled and the lowest empty state are means over any states that are degenerate with them. Those within 0.3 eV can differ, since a flatter band nearby can outweigh that state.", "The rest of the states lies in shells that aren't named, such as most elements' outer s, or in no orbital, as between the atoms. Most metals' empty p shells aren't projected on, so their neighbours' counts and shares take in part of that weight.", "The empty d shell of Ba is projected on for the shares, and not for the counts.", "The d shell of Ba is wide enough to take in part of the neighbours' states, so its weight in the filled states can be too high.", "These states are calculated without spin–orbit coupling, which would split Ba 5p and Ta 5d.", "The remaining notes are on the crystal's structure and ground state.", "r²SCAN+U can choose the wrong magnetic order, or give one to a crystal that really has none.", "A U can give moments to a compound with one d electron that really has none, as it does the metal SrVO₃, and VO₂, whose ions really pair.", "With a U, an order of the d orbitals can distort a crystal far more than it really does."], "caution": "The crystal's structure or ground state is in some doubt; see the notes after the results.", "values": {"filled_shells": {"Ba 5p": {"electrons_per_atom": 5.9, "centre_eV": -12.97, "lower_mark_eV": -13.0, "upper_mark_eV": -12.5}, "Ta 5d": {"electrons_per_atom": 2.3, "centre_eV": -6.17, "lower_mark_eV": -7.3, "upper_mark_eV": -3.8}, "V 3d": {"electrons_per_atom": 3.0, "centre_eV": -5.14, "lower_mark_eV": -6.9, "upper_mark_eV": -1.7}, "O 2p": {"electrons_per_atom": 4.9, "centre_eV": -4.62, "lower_mark_eV": -6.7, "upper_mark_eV": -3.1}}, "shares_within_0.3_eV_of_the_valence_band_top_percent": {"V 3d": 63, "O 2p": 24, "Ta 5d": 10, "the rest": 2}, "shares_within_0.3_eV_of_the_conduction_band_bottom_percent": {"V 3d": 61, "Ta 5d": 21, "O 2p": 14, "Ba 5d": 1, "the rest": 2}, "shares_of_the_highest_filled_state_percent": {"V 3d": 62, "O 2p": 26, "Ta 5d": 9, "the rest": 2}, "shares_of_the_lowest_empty_state_percent": {"V 3d": 63, "Ta 5d": 24, "O 2p": 9, "Ba 5d": 2, "the rest": 2}}, "structure": {"cell": {"a": 5.544, "b": 5.61, "c": 7.212, "alpha": 89.59, "beta": 89.69, "gamma": 60.72}, "sites": [["Ba", "1a", 0, 0, 0], ["Ta", "1a", 0.9936, 0.9808, 0.4941], ["V", "1a", 0.3281, 0.3193, 0.2486], ["V", "1a", 0.6627, 0.6399, 0.7483], ["O", "1a", 0.1577, 0.1375, 0.3424], ["O", "1a", 0.1598, 0.6586, 0.3387], ["O", "1a", 0.3214, 0.8174, 0.6763], ["O", "1a", 0.3298, 0.278, 0.0215], ["O", "1a", 0.6605, 0.6214, 0.9756], ["O", "1a", 0.6774, 0.123, 0.3401], ["O", "1a", 0.8305, 0.303, 0.6701], ["O", "1a", 0.8384, 0.8119, 0.6832]], "relaxed_in": "r²SCAN+U (U = 1 eV on V)", "starting_structure": "a calculated one from the Alexandria database"}, "ground_state": {"method": "r²SCAN+U", "program": "our DFT code", "energy_above_hull_meV_per_atom": 70, "magnetic_order": "antiferromagnetic", "kind_of_order_is_decided_in_this_method": false}, "notes_on_the_results": {"notes": ["The highest energy at which Ba 5p holds most of the states is −12.90 eV, and the next band begins 5.50 eV above that.", "The remaining notes are on the crystal's structure and ground state.", "The crystal's relaxation began in space group P-3m1 with 12 atoms in the primitive cell, and didn't keep that symmetry.", "Against the structure on which the magnetic orders were first compared, the lowest one's relaxation strains the crystal by up to 1.3% and shifts atoms by up to 0.20 Å.", "The electrons with a U may settle in several states, and this is the lowest that a search found in this cell."]}, "run_times": {"this_property": ["Our DFT code, r²SCAN+U single point with density of states, 2 runs (24 atoms, 60 k-points, 480-point k-mesh for the density of states, spin-polarised): 11 to 12 min each on 16 vCPUs (AMD EPYC).", "Of these, the runs added for the analysis of the shells (methods run: r²SCAN+U) used 3.0 vCPU-hours.", "Of these, the runs added for the analysis of the band edges (methods run: r²SCAN+U) used 3.1 vCPU-hours.", "A calculation may also rest on runs that weren't added for it."]}}